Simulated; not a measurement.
{"formula": "Ca3Ni4Al2", "space_group": "C2/m", "property": "electric field gradients and quadrupole couplings", "method": {"name": "r²SCAN", "program": "our DFT code", "known_error": "In our tests on 74 crystals, 83 quadrupole couplings of various elements lay typically 10% from the measured ones, and within 25% four times in five, though small ones can be far off."}, "notes": ["The gradients are for atoms at rest. Vzz is the tensor's principal value of largest size. A coupling is the size of eQVzz/h, for the isotope's tabulated quadrupole moment Q (Stone, IAEA, INDC(NDS)-0833, 2021). A site's number counts its element's sites in the structure's order."], "caution": "Some of these results are doubtful; see the notes after them.", "structure": {"cell": {"a": 10.368, "b": 4.071, "c": 8.199, "beta": 101.96}, "sites": [["Ca", "2a", 0, 0, 0], ["Ca", "4i", 0.3766, 0, 0.6185], ["Ni", "4i", 0.09, 0, 0.6387], ["Ni", "4i", 0.2559, 0, 0.915], ["Al", "4i", 0.3209, 0, 0.2169]], "relaxed_in": "r²SCAN", "starting_structure": "a calculated one from the Open Quantum Materials Database"}, "values": {"sites": {"Ca1": {"Vzz_1e21_V_per_m2": -4.42, "asymmetry": 0.19, "isotope": "43Ca", "quadrupole_coupling_size_MHz": 4.36, "highest_NQR_line_MHz": 0.93}, "Ca2": {"Vzz_1e21_V_per_m2": -2.99, "asymmetry": 0.42, "isotope": "43Ca", "quadrupole_coupling_size_MHz": 2.95, "highest_NQR_line_MHz": 0.62}, "Ni1": {"Vzz_1e21_V_per_m2": -3.85, "asymmetry": 0.1, "isotope": "61Ni", "quadrupole_coupling_size_MHz": 15.1, "highest_NQR_line_MHz": 7.56}, "Ni2": {"Vzz_1e21_V_per_m2": 3.54, "asymmetry": 0.1, "isotope": "61Ni", "quadrupole_coupling_size_MHz": 13.9, "highest_NQR_line_MHz": 6.94}, "Al": {"Vzz_1e21_V_per_m2": 3.67, "asymmetry": 0.29, "Vzz_axis": "at 85° to its shortest bond (to Ni)", "isotope": "27Al", "quadrupole_coupling_size_MHz": 13.0, "highest_NQR_line_MHz": 3.84}}}, "ground_state": {"method": "r²SCAN", "program": "our DFT code", "energy_above_hull_meV_per_atom": 32, "magnetic_order": "none"}, "notes_on_the_results": {"notes": ["By Löwdin's projections, Al's p orbital along the axis of Vzz holds 0.88 electrons, and the two across it 0.91 each on average. These counts move charge from anions to cations, so they compare only between sites with like neighbours, and to about 0.03 electron. In our tests an imbalance of under 0.2 electron followed the gradient poorly.", "The gradient at Ni1 and Ni2 is less sure than the known error says. In our repeats of gradients over 0.3 × 10²¹ V/m² that passed our other checks, our DFT code's and VASP's sizes differed by over a quarter at 17 of 48 sites of Ni and 12 of 44 of Ir, against 4% of all others.", "At Ca1, Ca2, Ni1 and Ni2, a coarser mesh of k-points may change the gradient by up to a quarter, or by 0.04 × 10²¹ V/m² where it is small."]}, "run_times": {"this_property": ["Our DFT code, r²SCAN single point with electric field gradients, 2 runs (9 atoms): 19 s (1,296 k-points) and 36 s (2,400 k-points) on 16 vCPUs (AMD EPYC).", "Our DFT code, r²SCAN single point (9 atoms, 576 k-points): 14 s on 16 vCPUs (AMD EPYC).", "Together these used 18 vCPU-minutes."]}}